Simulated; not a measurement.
{"material": "amorphous SiO₂/largely crystalline HfO₂ with an oxide layer of 75% Sc and 25% In", "family": "dipole layers between amorphous silica and largely crystalline hafnia", "design": {"dopant": "Sc", "codopant": "In", "share": 25}, "added_cations_1e14_per_cm2": {"In": 1.81, "Sc": 5.44}, "method": "Learned potentials made this structure. NEP89 quenched the two films, and PET-MAD relaxed them, and then, with every mass set to 25 u, melted the middle of the stack at 5000 K, held it at 3200 K for 4.5 ps, cooled it to 1400 K in 9 ps and then to 100 K, and relaxed it. r²SCAN at 500 eV (PAW, Γ point, dipole correction) then relaxed it for up to 12 steps, towards 0.12 eV/Å. Atoms tagged 0 stayed where the potentials put them, and those tagged 2 moved as one body. The undoped stacks' and crystalline oxides' values were calculated beforehand in the DFT code, with the same PAW files. A threshold shift is the vacuum step of a blank, which is the same stack with a layer of HfO₂, less this stack's.", "check_against_measurements": "This method missed its check: for six elements, differences between mean shifts were 0.32 V off, where 0.25 was allowed and predicting no change gives 0.44. That supports a large change's direction, and not its size. The other quantities are unchecked. No measured shift was compared for In. Measured with Sc alone, in other stacks: −0.05 V for a whole film of its oxide, with fixed charge taken out (Adachi et al., ECS Transactions 11(4), 157, 2007).", "limits": "There is no silicon channel, gate metal or fixed charge, and the layer was put at the interface by hand. The potentials have no explicit long-range electrostatics. PET-MAD's energies favour large dipoles more than r²SCAN's do, so it probably exaggerates differences between layers. The slab's free faces can set its gap. The melt's height is fixed by an assumed volume for each oxide, which the added thickness mostly repeats.", "note": "This is one small glass. Its step scatters from glass to glass by 0.6 to 1.2 V, depending on the layer, so only the mean of many is a prediction. A state's shares are as the DFT code divides it among the atoms, and another division would give other shares.", "zero_of_the_shifts": "The blank only adds HfO₂ to HfO₂, which should shift nothing, yet its vacuum step lies 0.26 ± 0.05 V from that of the stack with no layer, for an unknown cause. So the zero of these shifts is unsure by about that much, and those from the blank were mostly more negative than the measured ones. This layer's mean shift is negative from the blank and positive from the stack with no layer, so the calculation doesn't show which way it moves a threshold.", "threshold_shift_of_all_cells_V": {"mean": -0.006, "standard_error": 0.071, "cells": 124, "mean_from_the_stack_with_no_layer": 0.261}, "r2SCAN": {"vacuum_step_hafnia_less_silica_eV": -1.93, "slab_gap_eV": 4.056, "highest_filled_state_shares": {"Si": 0.0, "O": 0.95, "Hf": 0.03, "Sc": 0.01, "In": 0.01}, "lowest_empty_state_shares": {"Si": 0.02, "O": 0.52, "Hf": 0.12, "Sc": 0.08, "In": 0.26}, "threshold_shift_V": -0.002, "largest_force_left_eV_per_angstrom": 0.115, "dopants": {"In": {"effective_coordination_number": 4.85, "oxygen_bond_angstrom": 2.155, "share_of_its_oxygens_on_Si": 0.36, "share_of_its_oxygens_on_Hf": 0.82}, "Sc": {"effective_coordination_number": 4.67, "oxygen_bond_angstrom": 2.067, "share_of_its_oxygens_on_Si": 0.26, "share_of_its_oxygens_on_Hf": 0.78}}, "Si_O_Si_bridges": 42, "oxygens_on_one_Si": 12, "O_O_bonds": 0}, "structure_from_the_learned_potentials": {"cell_angstrom": [10.5, 10.5, 29.0], "elements": "Si O O O O Si Si O O O Si O Si O O Si Si O Si Si O O O O O O O Si O O Si O O O O O O O Si O Si Si O O Si O Si O O O O Si O O O O Si O O O Si O O Si O O Si O O Si Si Si O Hf Hf O O O O O O O O Hf O Hf O O O O O Hf O Hf O Hf O O O O O Hf Hf O O Hf Hf O O O O O Hf Hf O O O O Hf Hf O O O O Hf Hf O O O O Hf Hf O O Hf Hf O Hf Hf O O O Hf O Sc O O O O O O Sc In Sc In O O O Sc O O O Sc Sc", "tags": "00000101101101110010101010110010110000110110010101101101111000011010010022122212111111222121212112212111221211122211112212211211122222211221221111111111111111111111", "positions_angstrom": [[2.89, 8.423, 5.942], [7.888, 6.806, 6.29], [8.286, 2.009, 7.269], [9.665, 8.575, 5.794], [4.387, 8.602, 5.367], [9.317, 3.269, 12.084], [6.776, 9.222, 8.824], [4.099, 3.38, 9.959], [10.169, 3.465, 13.487], [8.072, 8.752, 7.96], [0.919, 10.04, 12.632], [0.288, 6.442, 10.543], [1.938, 3.24, 7.009], [6.781, 10.111, 10.194], [6.285, 6.118, 13.064], [9.338, 5.736, 10.115], [1.843, 8.073, 8.483], [3.144, 2.26, 6.53], [7.723, 9.104, 16.185], [1.388, 6.0, 6.484], [6.239, 2.054, 10.63], [4.971, 0.527, 5.777], [2.383, 9.391, 12.431], [1.742, 9.541, 5.585], [8.105, 6.44, 10.914], [8.966, 5.626, 8.478], [8.813, 6.808, 13.414], [7.6, 6.833, 12.413], [0.643, 9.047, 7.942], [0.4, 2.81, 6.705], [0.288, 1.234, 10.356], [2.182, 4.626, 6.246], [4.577, 8.804, 11.514], [10.307, 3.626, 17.91], [7.006, 9.18, 5.532], [5.868, 2.868, 6.221], [1.496, 6.551, 8.015], [10.315, 5.756, 6.186], [3.017, 8.393, 11.357], [6.219, 7.895, 9.672], [8.16, 8.385, 6.365], [6.362, 2.415, 12.202], [7.753, 3.264, 12.457], [10.125, 0.452, 6.314], [8.85, 5.644, 6.855], [1.771, 1.936, 10.562], [0.329, 9.528, 6.404], [2.31, 8.545, 9.926], [4.987, 1.571, 8.281], [9.536, 4.312, 10.85], [2.793, 6.826, 11.674], [9.874, 1.693, 7.286], [0.39, 10.282, 11.097], [6.327, 1.18, 13.227], [2.157, 7.042, 5.507], [6.949, 8.376, 12.318], [6.104, 8.81, 11.007], [1.95, 4.44, 11.196], [0.127, 9.017, 13.606], [5.635, 9.435, 7.697], [4.702, 1.822, 6.688], [6.578, 3.609, 8.583], [3.113, 8.473, 7.559], [1.413, 5.929, 11.674], [9.692, 1.907, 11.32], [1.97, 3.516, 8.594], [2.482, 3.343, 10.106], [10.328, 1.296, 8.771], [8.047, 4.34, 6.391], [5.462, 2.686, 9.387], [7.188, 3.207, 7.113], [5.518, 9.542, 6.083], [3.462, 2.103, 21.806], [10.461, 0.633, 23.199], [10.35, 7.194, 14.575], [6.957, 2.102, 21.81], [5.206, 4.59, 23.575], [5.212, 7.031, 23.626], [5.053, 3.686, 19.847], [5.213, 9.84, 23.572], [1.704, 3.509, 19.826], [7.025, 2.826, 18.071], [8.685, 8.612, 20.102], [3.702, 9.968, 19.513], [1.162, 3.848, 15.818], [10.381, 4.855, 19.54], [10.458, 4.63, 21.618], [10.456, 7.354, 21.813], [10.466, 9.882, 21.614], [9.471, 1.87, 16.138], [1.714, 9.837, 23.57], [6.985, 4.41, 19.402], [3.459, 4.631, 21.62], [1.834, 7.768, 17.7], [10.459, 2.105, 21.812], [6.96, 9.57, 19.487], [8.476, 0.413, 19.169], [3.459, 7.352, 21.816], [8.707, 4.59, 23.574], [5.511, 0.542, 19.211], [6.964, 7.35, 21.807], [1.601, 2.446, 17.664], [8.917, 2.05, 18.18], [1.812, 9.045, 19.854], [1.713, 1.778, 23.622], [3.462, 0.632, 23.197], [3.196, 4.898, 19.338], [8.705, 7.034, 23.633], [8.674, 5.732, 19.064], [3.074, 1.117, 18.444], [9.282, 8.88, 15.747], [3.465, 9.876, 21.615], [6.96, 5.884, 23.203], [8.708, 3.22, 22.101], [4.333, 9.402, 14.851], [0.89, 6.074, 13.198], [1.988, 1.44, 15.909], [10.47, 8.281, 18.158], [6.958, 0.635, 23.201], [8.709, 8.47, 22.098], [1.418, 6.093, 19.344], [1.707, 4.586, 23.574], [8.713, 9.843, 23.566], [5.21, 8.614, 20.018], [5.324, 4.58, 14.094], [1.709, 8.468, 22.098], [1.589, 9.401, 16.303], [3.602, 8.996, 17.768], [1.411, 6.735, 15.984], [5.207, 1.783, 23.628], [5.208, 3.222, 22.101], [5.212, 8.468, 22.099], [1.703, 7.029, 23.628], [6.96, 9.88, 21.618], [10.455, 5.882, 23.204], [3.407, 10.351, 16.249], [8.785, 3.291, 19.976], [1.71, 3.22, 22.098], [3.456, 5.882, 23.206], [3.443, 3.842, 14.567], [8.707, 1.783, 23.628], [6.96, 4.628, 21.619], [10.312, 9.709, 19.437], [6.239, 5.603, 18.084], [1.809, 2.761, 14.273], [9.252, 5.812, 15.882], [5.163, 3.447, 12.512], [6.618, 3.579, 15.153], [0.316, 1.001, 18.444], [3.316, 6.232, 17.826], [7.342, 0.132, 16.086], [4.942, 2.198, 18.184], [0.085, 0.076, 15.456], [5.324, 7.838, 14.271], [7.838, 6.524, 17.235], [7.467, 8.593, 17.746], [0.983, 0.883, 13.57], [4.414, 6.233, 15.003], [9.694, 3.878, 15.491], [3.282, 3.677, 17.696], [6.897, 7.904, 15.455], [4.796, 1.396, 16.35], [6.39, 1.58, 15.151], [2.884, 5.295, 16.031]]}, "structure_after_r2SCAN": {"cell_angstrom": [10.5, 10.5, 29.0], "elements": "Si O O O O Si Si O O O Si O Si O O Si Si O Si Si O O O O O O O Si O O Si O O O O O O O Si O Si Si O O Si O Si O O O O Si O O O O Si O O O Si O O Si O O Si O O Si Si Si O Hf Hf O O O O O O O O Hf O Hf O O O O O Hf O Hf O Hf O O O O O Hf Hf O O Hf Hf O O O O O Hf Hf O O O O Hf Hf O O O O Hf Hf O O O O Hf Hf O O Hf Hf O Hf Hf O O O Hf O Sc O O O O O O Sc In Sc In O O O Sc O O O Sc Sc", "tags": "00000101101101110010101010110010110000110110010101101101111000011010010022122212111111222121212112212111221211122211112212211211122222211221221111111111111111111111", "positions_angstrom": [[2.89, 8.423, 5.942], [7.888, 6.806, 6.29], [8.286, 2.009, 7.269], [9.665, 8.575, 5.794], [4.387, 8.602, 5.367], [9.239, 3.183, 11.92], [6.776, 9.222, 8.824], [4.098, 3.317, 9.973], [10.113, 3.331, 13.292], [8.072, 8.752, 7.96], [0.74, 9.855, 12.447], [0.244, 6.405, 10.547], [1.938, 3.24, 7.009], [6.771, 10.032, 10.242], [6.035, 5.928, 12.762], [9.334, 5.662, 10.078], [1.843, 8.073, 8.483], [3.144, 2.26, 6.53], [7.471, 8.955, 15.911], [1.388, 6.0, 6.484], [6.291, 1.957, 10.562], [4.971, 0.527, 5.777], [2.333, 9.514, 12.332], [1.742, 9.541, 5.585], [8.027, 6.258, 10.82], [8.966, 5.626, 8.478], [8.604, 6.389, 13.353], [7.456, 6.594, 12.298], [0.643, 9.047, 7.942], [0.4, 2.81, 6.705], [0.237, 1.194, 10.327], [2.182, 4.626, 6.246], [4.573, 8.65, 11.577], [9.929, 3.357, 17.517], [7.006, 9.18, 5.532], [5.868, 2.868, 6.221], [1.496, 6.551, 8.015], [10.315, 5.756, 6.186], [2.968, 8.39, 11.393], [6.178, 7.853, 9.606], [8.16, 8.385, 6.365], [6.416, 2.26, 12.147], [7.683, 3.312, 12.31], [10.125, 0.452, 6.314], [8.85, 5.644, 6.855], [1.681, 1.967, 10.623], [0.329, 9.528, 6.404], [2.348, 8.472, 9.927], [4.987, 1.571, 8.281], [9.588, 4.189, 10.696], [2.667, 6.869, 11.829], [9.874, 1.693, 7.286], [0.337, 10.185, 10.895], [6.614, 1.069, 13.207], [2.157, 7.042, 5.507], [6.947, 8.188, 12.252], [6.092, 8.695, 10.983], [2.009, 4.468, 11.151], [0.004, 8.599, 13.102], [5.635, 9.435, 7.697], [4.702, 1.822, 6.688], [6.578, 3.609, 8.583], [3.113, 8.473, 7.559], [1.354, 5.879, 11.676], [9.537, 1.768, 11.231], [1.97, 3.516, 8.594], [2.476, 3.32, 10.102], [10.328, 1.296, 8.771], [8.047, 4.34, 6.391], [5.477, 2.666, 9.386], [7.188, 3.207, 7.113], [5.518, 9.542, 6.083], [3.121, 1.884, 21.373], [10.12, 0.414, 22.766], [10.159, 7.077, 14.369], [6.616, 1.884, 21.378], [4.866, 4.371, 23.143], [4.872, 6.812, 23.194], [4.722, 3.454, 19.47], [4.872, 9.621, 23.14], [1.357, 3.273, 19.392], [6.663, 2.602, 17.634], [8.369, 8.397, 19.681], [3.413, 9.799, 19.109], [0.918, 3.654, 15.589], [10.006, 4.65, 19.107], [10.118, 4.412, 21.186], [10.115, 7.135, 21.381], [10.126, 9.663, 21.182], [8.862, 1.824, 15.668], [1.373, 9.618, 23.137], [6.637, 4.176, 19.003], [3.118, 4.412, 21.188], [1.574, 7.621, 17.374], [10.119, 1.886, 21.38], [6.65, 9.393, 19.057], [8.196, 0.242, 18.915], [3.119, 7.133, 21.384], [8.367, 4.371, 23.142], [5.191, 0.36, 18.833], [6.623, 7.131, 21.375], [1.309, 2.31, 17.318], [8.521, 1.807, 17.768], [1.49, 8.84, 19.407], [1.373, 1.56, 23.19], [3.122, 0.414, 22.765], [2.88, 4.716, 18.959], [8.365, 6.816, 23.201], [8.286, 5.508, 18.716], [2.747, 0.956, 18.093], [8.991, 8.848, 15.314], [3.125, 9.658, 21.183], [6.619, 5.665, 22.77], [8.367, 3.001, 21.668], [4.074, 9.216, 14.483], [0.754, 5.831, 13.159], [1.779, 1.301, 15.584], [10.159, 8.1, 17.705], [6.618, 0.416, 22.769], [8.368, 8.251, 21.666], [1.065, 5.855, 18.936], [1.366, 4.368, 23.142], [8.373, 9.624, 23.134], [4.904, 8.42, 19.598], [5.091, 4.434, 13.861], [1.368, 8.249, 21.666], [1.337, 9.208, 15.869], [3.347, 8.851, 17.367], [1.16, 6.537, 15.729], [4.867, 1.564, 23.196], [4.868, 3.003, 21.668], [4.872, 8.249, 21.667], [1.363, 6.81, 23.196], [6.619, 9.661, 21.185], [10.114, 5.664, 22.772], [3.169, 10.192, 15.838], [8.43, 3.057, 19.551], [1.37, 3.002, 21.666], [3.116, 5.663, 22.773], [3.177, 3.716, 14.262], [8.367, 1.564, 23.195], [6.62, 4.409, 21.187], [9.966, 9.484, 18.997], [5.842, 5.359, 17.714], [1.551, 2.617, 13.985], [9.045, 5.671, 15.765], [5.059, 3.055, 12.484], [6.445, 3.629, 14.99], [-0.086, 0.68, 17.706], [3.051, 6.096, 17.54], [7.099, -0.021, 16.199], [4.592, 2.009, 17.784], [-0.212, 0.037, 15.363], [5.059, 7.67, 13.91], [7.415, 6.276, 16.832], [7.236, 8.295, 17.417], [0.576, 0.643, 13.431], [4.171, 6.094, 14.728], [9.428, 3.795, 15.229], [3.006, 3.518, 17.319], [6.624, 7.822, 15.11], [4.621, 1.22, 15.96], [6.482, 1.588, 15.112], [2.629, 5.137, 15.701]]}, "run_times": ["melt and quench of 2 cells with the learned potential PET-MAD, 64 runs (164 atoms): 2,433 to 5,319 s each on 4 vCPUs (AMD EPYC, Intel Xeon).", "r²SCAN relaxation, 126 runs (164 atoms): 102 to 1,076 s each on 16 vCPUs (AMD EPYC, Intel Xeon).", "HSE06 single point, 4 runs (164 atoms): 652 to 1,494 s each on 16 vCPUs (AMD EPYC, Intel Xeon)."]}